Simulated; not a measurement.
{"formula": "CdBe2Se3", "space_group": "Fdd2", "property": "relaxed structure and formation energy", "method": {"name": "r²SCAN", "program": "dft", "known_error": "On compounds other than oxides and halides in our tests, it missed measured formation enthalpies by 0.06 eV per atom and volumes by 1.6% on average. Its competing phases and elements may have used any of our builds. Put on one zero, their energies agreed within 0.13 meV per atom in nine of ten, but about one magnetic run in fifty ended in another state."}, "notes": ["A learned potential took the relaxation's first steps, and DFT finished it. No distortion of lower symmetry was looked for, except any that an order of spins or orbitals brings, so the crystal may be unstable against one.", "The hull is built from a list of measured and predicted phases of these elements, in the same method. Most of those were relaxed by a learned potential and then loosely by DFT, which in a few left the potential's cell as it was.", "A label such as Be1 counts that element's sites, in the structure's order.", "The formation energy is relative to hcp Cd, hcp Be and trigonal Se.", "Our list of phases has no other structure of this formula, so none was compared.", "The gap in r²SCAN is typically 20 to 30% too narrow, by our tests."], "structure": {"cell": {"a": 7.817, "b": 23.376, "c": 10.769}, "sites": [["Cd", "16b", 0.0056, 0.172, 0], ["Be", "8a", 0, 0, 0.0007], ["Be", "8a", 0, 0, 0.4989], ["Be", "16b", 0.0016, 0.1649, 0.4972], ["Se", "16b", 0.0033, 0.2635, 0.1389], ["Se", "16b", 0.0268, 0.4243, 0.6218], ["Se", "16b", 0.0283, 0.082, 0.6102]], "relaxed_in": "r²SCAN", "before_relaxation": {"source": "a calculated one from the Alexandria database", "space_group": "Fdd2", "cell": {"a": 7.853, "b": 23.492, "c": 10.839}, "sites": [["Cd", "16b", 0.0056, 0.1721, 0], ["Be", "8a", 0, 0, 0.0002], ["Be", "8a", 0, 0, 0.4989], ["Be", "16b", 0.0014, 0.1649, 0.4974], ["Se", "16b", 0.0034, 0.264, 0.1395], ["Se", "16b", 0.0279, 0.4246, 0.6216], ["Se", "16b", 0.0294, 0.082, 0.6096]]}}, "values": {"formation_energy_eV_per_atom": -0.829, "energy_above_hull_meV_per_atom": 52, "cohesive_energy_eV_per_atom": 3.54, "band_gap_eV": 2.91, "gap_is_direct": true, "least_direct_gap_eV": 2.91, "density_g_per_cm3": 4.96, "volume_Å3_per_atom": 20.5, "magnetic_order": "none", "dimensions_of_bonding": 3, "is_polar": true, "nearest_neighbours_Å": {"Be–Se": 2.21, "Cd–Se": 2.6}, "neighbours": {"Cd": "4 Se (1 at 2.60, 2 at 2.61 and 1 at 2.62 Å) [CdSe₄ tetrahedron, angles 102 to 115°]", "Be1 and Be3": "4 Se at 2.21 to 2.30 Å [BeSe₄ tetrahedron, angles 102 to 117°]", "Be2": "4 Se (2 at 2.27 and 2 at 2.33 Å) [BeSe₄ tetrahedron, angles 104 to 119°]", "Se1 and Se3": "3 Be at 2.27 to 2.33 Å and 1 Cd at 2.61 Å", "Se2": "2 Be at 2.21 Å (121° apart) and 2 Cd at 2.60 and 2.62 Å"}, "shortest_distances_of_other_pairs_Å": {"Cd–Be": 3.78, "Be–Be": 3.81, "Cd–Cd": 3.99}, "lowest_mixture_of_other_formulas": [{"formula": "BeSe", "space_group": "F-43m", "share_of_atoms": 0.667, "formation_energy_eV_per_atom": -0.939, "structure_is_from": "the Materials Project"}, {"formula": "CdSe", "space_group": "P6_3mc", "share_of_atoms": 0.333, "formation_energy_eV_per_atom": -0.765, "structure_is_from": "the Materials Project"}], "energy_above_that_mixture_meV_per_atom": 52}, "notes_on_the_results": {"notes": ["Through its 4 Se, Cd shares corners with 2 Cd (Cd–Se–Cd 100°) and 10 Be. Through its 4 Se, Be1 shares corners with 6 Cd and 6 Be (Be–Se–Be 115 to 121°). Through its 4 Se, Be2 shares corners with 4 Cd and 8 Be (Be–Se–Be 115 to 116°). Through its 4 Se, Be3 shares corners with 5 Cd and 7 Be (Be–Se–Be 113 to 121°).", "No moments survive from a start with parallel spins.", "The band gap is direct, at Γ."]}, "run_times": {"relaxation_and_ground_state": ["The learned potential PET-MAD, first guess at the structure, which DFT may not use (24 atoms): 14 s on 4 vCPUs (Intel Xeon).", "r²SCAN single point (24 atoms, 25 k-points, spin-polarised): 61 s on 4 vCPUs (AMD EPYC).", "r²SCAN single point (24 atoms, 96 k-points): 20 s on 16 vCPUs (AMD EPYC).", "r²SCAN relaxation (24 atoms, 25 k-points, 4 steps): 17 s on 16 vCPUs (AMD EPYC).", "r²SCAN single point with band energies (24 atoms, 25 k-points, bands at 53 k-points): 32 s on 16 vCPUs (AMD EPYC).", "r²SCAN single point with band energies (24 atoms, 25 k-points, bands at 4 k-points): 29 s on 4 vCPUs (AMD EPYC).", "Together these used 25 vCPU-minutes."]}}